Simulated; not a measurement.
{"formula": "MgB12C2", "space_group": "Imma", "property": "orbital make-up of the electronic states", "method": {"name": "r²SCAN, with Löwdin's projections of the states", "program": "our DFT code", "known_error": "In our tests on 61 crystals, our DFT code and VASP agreed within 0.05 eV on a centre and 1 point on a share nine times in ten, but another choice of orbitals often changes a share by 10 to 60% of itself, and typically moves a centre by 0.1 eV, or by 0.3 for an early metal's d and 0.7 for a metal's p."}, "notes": ["Our DFT code projects the states on free atoms' orbitals, made orthogonal by Löwdin's method, and our own script averages over energy, so counts and shares are approximate.", "A shell's centre is the mean energy of the middle 80% of its filled states, over all its element's atoms, and its marks are the means around their 10% and 90% points. Its count includes its share of the bonds, so a formally empty shell has one too.", "Energies are from the valence-band top, and states are counted down to −17 eV. A shell may have gaps between its marks, so its centre is a mean and needn't be a level. Weight in a distant band can pull a mark far out, and the centre too.", "The shares of the highest filled and the lowest empty state are means over any states that are degenerate with them. Those within 0.3 eV can differ, since a flatter band nearby can outweigh that state.", "The rest of the states lies in shells that aren't named, such as most elements' outer s, or in no orbital, as between the atoms. Most metals' empty p shells aren't projected on, so their neighbours' counts and shares take in part of that weight.", "The remaining notes are on the crystal's structure and ground state.", "The gap in r²SCAN is typically 20 to 30% too narrow, by our tests."], "values": {"filled_shells": {"B 2p": {"electrons_per_atom": 2.4, "centre_eV": null, "lower_mark_eV": null, "upper_mark_eV": -1.1}, "C 2p": {"electrons_per_atom": 3.3, "centre_eV": -3.89, "lower_mark_eV": -8.8, "upper_mark_eV": -1.2}}, "shares_within_0.3_eV_of_the_valence_band_top_percent": {"B 2p": 76, "C 2p": 19, "the rest": 5}, "shares_within_0.3_eV_of_the_conduction_band_bottom_percent": {"B 2p": 75, "C 2p": 1, "the rest": 24}, "shares_of_the_highest_filled_state_percent": {"B 2p": 74, "C 2p": 23, "the rest": 3}, "shares_of_the_lowest_empty_state_percent": {"B 2p": 76, "C 2p": 1, "the rest": 23}}, "structure": {"cell": {"a": 5.603, "b": 9.802, "c": 7.915}, "sites": [["Mg", "4e", 0, 0.25, 0.1379], ["B", "8h", 0, 0.0936, 0.6814], ["B", "8h", 0, 0.1671, 0.4794], ["B", "16j", 0.1615, 0.064, 0.3396], ["B", "16j", 0.2396, 0.085, 0.948], ["C", "8h", 0, 0.1619, 0.871]], "relaxed_in": "r²SCAN", "starting_structure": "a calculated one from the Materials Project"}, "ground_state": {"method": "r²SCAN", "program": "our DFT code", "energy_above_hull_meV_per_atom": 0, "magnetic_order": "none"}, "notes_on_the_results": {"notes": ["Part of B 2p lies far down, among the s bands, which pull its lower mark down to −12.0 eV, and can pull its centre too, which comes out at −5.15 eV, so neither is given as a value."]}, "run_times": {"this_property": ["Our DFT code, r²SCAN single point with density of states (30 atoms, 6×6×6 k-mesh, 12×12×12 k-mesh for the density of states): 37 s on 16 vCPUs (AMD EPYC)."]}}